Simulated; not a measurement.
{"formula": "BeP2O6", "space_group": "P2_1/c", "property": "relaxed structure and formation energy", "method": {"name": "r²SCAN", "program": "dft", "known_error": "On oxides and halides in our tests, it missed measured formation enthalpies by 0.07 eV per atom and volumes by 1% on average. Its competing phases and elements may have used one too. Put on one zero, their energies agreed within 0.13 meV per atom in nine of ten, but about one magnetic run in fifty ended in another state."}, "notes": ["A learned potential took the relaxation's first steps, and DFT finished it. No distortion of lower symmetry was looked for, except any that an order of spins or orbitals brings, so the crystal may be unstable against one.", "The hull is built from a list of measured and predicted phases of these elements, in the same method. Most of those were relaxed by a learned potential and then loosely by DFT, which in a few left the potential's cell as it was.", "A label such as P1 counts that element's sites, in the structure's order.", "The formation energy is relative to hcp Be, black P (measured enthalpies usually start from red P or else from white P, which lies higher) and O₂ molecules.", "The gap in r²SCAN is typically 20 to 30% too narrow, by our tests."], "values": {"formation_energy_eV_per_atom": -2.503, "energy_above_hull_meV_per_atom": 0, "cohesive_energy_eV_per_atom": 5.57, "band_gap_eV": 6.98, "gap_is_direct": false, "least_direct_gap_eV": 7.01, "density_g_per_cm3": 2.65, "volume_Å3_per_atom": 11.6, "magnetic_order": "none", "dimensions_of_bonding": 3, "is_polar": false, "nearest_neighbours_Å": {"P–O": 1.48, "Be–O": 1.61}, "neighbours": {"Be": "4 O (2 at 1.61 and 2 at 1.62 Å) [BeO₄ tetrahedron]", "P1 and P2": "4 O at 1.48 to 1.60 Å", "O1, O2, O3 and O4": "1 P at 1.48 to 1.49 Å and 1 Be at 1.61 to 1.62 Å", "O5 and O6": "2 P at 1.58 to 1.60 Å (130 to 139° apart)"}, "shortest_distances_of_other_pairs_Å": {"Be–Be": 3.91}, "lowest_mixture_of_other_formulas": [{"formula": "Be2P2O7", "space_group": "Pbcm", "share_of_atoms": 0.611, "formation_energy_eV_per_atom": -2.584, "structure_is_from": "the Materials Project"}, {"formula": "P2O5", "space_group": "Pnma", "share_of_atoms": 0.389, "formation_energy_eV_per_atom": -2.118, "structure_is_from": "the Materials Project"}], "energy_above_that_mixture_meV_per_atom": -100}, "measured": ["Measured at an unlisted temperature: a = 4.839 Å, b = 12.853 Å, c = 7.238 Å and β = 113.01° (Averbuch-Pouchot et al., Acta Crystallographica B, 1977; COD 1007017). The relaxed volume is 0.8% larger. In the measured cell, the relaxed fractional coordinates put every atom within 0.03 Å of its measured place.", "Measured: volume 11.51 Å³/atom (diffraction)."], "structure": {"cell": {"a": 4.858, "b": 12.877, "c": 7.263, "beta": 113.15}, "sites": [["Be", "4e", 0.1371, 0.0668, 0.2629], ["P", "4e", 0.467, 0.65, 0.4198], ["P", "4e", 0.4798, 0.6314, 0.8301], ["O", "4e", 0.2238, 0.5717, 0.3399], ["O", "4e", 0.2396, 0.5522, 0.7671], ["O", "4e", 0.2447, 0.1139, 0.4871], ["O", "4e", 0.2687, 0.1381, 0.1325], ["O", "4e", 0.3229, 0.7377, 0.8508], ["O", "4e", 0.4095, 0.1564, 0.8435]], "relaxed_in": "r²SCAN", "before_relaxation": {"source": "a measured one from the Crystallography Open Database", "space_group": "P2_1/c", "cell": {"a": 4.839, "b": 12.853, "c": 7.238, "beta": 113.01}, "sites": [["Be", "4e", 0.1353, 0.0665, 0.2641], ["P", "4e", 0.4682, 0.6502, 0.4189], ["P", "4e", 0.4789, 0.6314, 0.8289], ["O", "4e", 0.2252, 0.5717, 0.3374], ["O", "4e", 0.2374, 0.5524, 0.7664], ["O", "4e", 0.2451, 0.1134, 0.4891], ["O", "4e", 0.2663, 0.1387, 0.1332], ["O", "4e", 0.3231, 0.7377, 0.8504], ["O", "4e", 0.4105, 0.1561, 0.8451]]}}, "notes_on_the_results": {"notes": ["Through its 4 O, Be shares corners with 4 P. Through its 4 O, each P shares corners with 2 Be and 2 P (P–O–P 130 to 139°).", "Another structure of this formula, a measured one (COD 8103591) in space group C222_1, lies 11 meV per atom above the crystal.", "The relaxed crystal is itself among the listed phases, one from the Materials Project, and the Materials Project or the COD lists a sample in its space group.", "No moments survive from a start with parallel spins.", "The band gap is indirect, from the zone-boundary point k = (0, 0, 0.5) to Γ. The least direct gap lies at Γ. Here k is in the reciprocal axes of the conventional cell."]}, "run_times": {"relaxation_and_ground_state": ["The learned potential PET-MAD, first guess at the structure, which DFT may not use (36 atoms): 11 s on 4 vCPUs (AMD EPYC).", "r²SCAN single point, 2 runs (36 atoms): 11 s (24 k-points, spin-polarised) and 14 s (96 k-points) on 16 vCPUs (AMD EPYC).", "r²SCAN relaxation (36 atoms, 24 k-points, 5 steps): 17 s on 16 vCPUs (AMD EPYC).", "r²SCAN single point with band energies, 2 runs (36 atoms, 24 k-points): 15 s (bands at 36 k-points) and 19 s (bands at 77 k-points) on 16 vCPUs (AMD EPYC).", "Together these used 21 vCPU-minutes."]}}